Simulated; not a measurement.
{"formula": "NaBiSi2O6", "space_group": "C2/c", "property": "spin–orbit splittings at the band edges", "method": {"name": "r²SCAN with spin–orbit coupling", "program": "dft", "known_error": "In our tests on 11 semiconductors with no atom heavier than tellurium, r²SCAN's split-off energies were typically 5% under the measured ones (in Carrier and Wei, arXiv:cond-mat/0403409), while its gaps are usually too narrow, and its spin splittings have had only one test against measurement (Sakano et al., arXiv:1205.3005)."}, "notes": ["The bands, and so the gap, were made self-consistent with spin–orbit coupling, with no atom moved.", "The crystal has an inversion, which with time reversal keeps every level twofold, so no band's spins are split.", "Coordinates of k are in the reciprocal axes of the conventional cell.", "The remaining notes are on the crystal's structure and ground state.", "With spin–orbit coupling a gap in r²SCAN is usually too narrow, so it needn't be nearer the real one than the gap without."], "structure": {"cell": {"a": 10.293, "b": 9.545, "c": 5.282, "beta": 103.63}, "sites": [["Na", "4e", 0, 0.0895, 0.25], ["Bi", "4e", 0, 0.7136, 0.25], ["Si", "8f", 0.2211, 0.4072, 0.2565], ["O", "8f", 0.1179, 0.1133, 0.67], ["O", "8f", 0.1351, 0.2693, 0.1655], ["O", "8f", 0.1792, 0.4772, 0.5136]], "relaxed_in": "r²SCAN", "starting_structure": "a calculated one from the Alexandria database"}, "values": {"r²SCAN_gap_without_the_coupling_eV": 4.26, "r²SCAN_gap_with_the_coupling_eV": 3.8, "valence_top_at": "zone-boundary point k = (1, 0, 0)", "conduction_bottom_at": "zone-boundary point k = (1, 0, 0)", "valence_spin_splitting_meV": 0, "valence_spin_splitting_coefficient_α_eV_Å": 0, "conduction_spin_splitting_meV": 0, "conduction_spin_splitting_coefficient_α_eV_Å": 0}, "ground_state": {"method": "r²SCAN", "program": "dft", "energy_above_hull_meV_per_atom": 20, "magnetic_order": "none"}, "notes_on_the_results": {"notes": ["Without the coupling, neither edge is a threefold level that lies clear of the other bands, so no split-off energy is given.", "The remaining notes are on the crystal's structure and ground state.", "Without spin–orbit coupling, a wide gap in r²SCAN of an oxide of Bi is typically within about 10% of the measured edge of absorption."]}, "run_times": {"this_property": ["r²SCAN+SOC single point with band energies (20 atoms, 40 k-points, with a search for the band edges over many further k-points): 28 s on 16 vCPUs (Intel Xeon)."]}}